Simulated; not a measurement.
{"formula": "Au6ZnBi", "space_group": "P4/mmm", "property": "relaxed structure and formation energy", "method": {"name": "r²SCAN", "program": "dft", "known_error": "On alloys and other crystals with few anions or none in our tests, it missed measured formation enthalpies by 0.05 eV per atom and volumes by 1.5% on average. Its competing phases and elements may have used any of our builds. Put on one zero, their energies agreed within 0.13 meV per atom in nine of ten, but about one magnetic run in fifty ended in another state."}, "notes": ["A learned potential took the relaxation's first steps, and DFT finished it. No distortion of lower symmetry was looked for, except any that an order of spins or orbitals brings, so the crystal may be unstable against one.", "The values with spin–orbit coupling rest on a further run, with no atom moved. All the others leave it out. In our tests on four compounds of Pb, formation energies lay 0.12 eV per atom below measured enthalpies on average without the coupling, and 0.03 below with it.", "The hull is built from a list of measured and predicted phases of these elements, in the same method. Most of those were relaxed by a learned potential and then loosely by DFT, which in a few left the potential's cell as it was.", "In our tests the cohesive energies of 22 transition metals missed by 0.4 eV per atom on average, and a compound carries its elements' errors in proportion.", "Without spin–orbit coupling, which lowers free atoms of Tl, Pb, Bi and Po, the cohesive energy is too high.", "The states at the Fermi level are averaged over about 0.1 eV.", "A label such as Au1 counts that element's sites, in the structure's order.", "The formation energy is relative to fcc Au, hcp Zn and rhombohedral Bi.", "Our list of phases has no other structure of this formula, so none was compared."], "caution": "Some of these results are doubtful; see the notes after them.", "structure": {"cell": {"a": 4.161, "c": 8.619}, "sites": [["Au", "1a", 0, 0, 0], ["Au", "1b", 0, 0, 0.5], ["Au", "4i", 0, 0.5, 0.2245], ["Zn", "1c", 0.5, 0.5, 0], ["Bi", "1d", 0.5, 0.5, 0.5]], "relaxed_in": "r²SCAN", "before_relaxation": {"source": "a calculated one from the Alexandria database", "space_group": "P4/mmm", "cell": {"a": 4.265, "c": 8.428}, "sites": [["Au", "1a", 0, 0, 0], ["Au", "1b", 0, 0, 0.5], ["Au", "4i", 0, 0.5, 0.2281], ["Zn", "1c", 0.5, 0.5, 0], ["Bi", "1d", 0.5, 0.5, 0.5]]}}, "values": {"formation_energy_eV_per_atom": 0.017, "energy_above_hull_meV_per_atom": 95, "cohesive_energy_eV_per_atom": 3.02, "band_gap_eV": 0.0, "states_at_fermi_level_per_eV_per_atom": 0.39, "unenhanced_sommerfeld_coefficient_mJ_per_K2_per_mol_of_atoms": 0.92, "density_g_per_cm3": 16.21, "volume_Å3_per_atom": 18.65, "magnetic_order": "none", "formation_energy_with_spin_orbit_eV_per_atom": 0.042, "band_gap_with_spin_orbit_eV": 0.0, "states_at_fermi_level_with_spin_orbit_per_eV_per_atom": 0.35, "dimensions_of_bonding": 3, "is_polar": false, "nearest_neighbours_Å": {"Au–Au": 2.84, "Au–Zn": 2.84, "Au–Bi": 2.94}, "neighbours": {"Au1": "8 Au at 2.84 Å and 4 Zn at 2.94 Å [cuboctahedron]", "Au2": "4 Bi at 2.94 Å and 8 Au at 3.16 Å [cuboctahedron]", "Au3": "8 Au (2 at 2.84, 4 at 2.94 and 2 at 3.16 Å), 2 Zn at 2.84 Å and 2 Bi at 3.16 Å [cuboctahedron]", "Zn": "12 Au (8 at 2.84 and 4 at 2.94 Å) [cuboctahedron]", "Bi": "12 Au (4 at 2.94 and 8 at 3.16 Å) [cuboctahedron]"}, "lowest_mixture_of_other_formulas": [{"formula": "Au3Zn", "space_group": "Cmce", "share_of_atoms": 0.5, "formation_energy_eV_per_atom": -0.149, "structure_is_from": "the Materials Project"}, {"formula": "AuBi", "space_group": "P6_3/mmc", "share_of_atoms": 0.25, "formation_energy_eV_per_atom": -0.012, "structure_is_from": "Alexandria"}, {"formula": "Au", "share_of_atoms": 0.25}], "energy_above_that_mixture_meV_per_atom": 95}, "notes_on_the_results": {"notes": ["In a separate calculation of its elastic constants at 0 K, a strain lowered the structure's energy, so it came out mechanically unstable. These values are for it undistorted.", "No lower state came from starting with parallel spins."]}, "run_times": {"relaxation_and_ground_state": ["The learned potential PET-MAD, first guess at the structure, which DFT may not use (8 atoms): 12 s on 4 vCPUs (Intel Xeon).", "r²SCAN single point, 5 runs (8 atoms): from 8 s (64 k-points, spin-polarised) to 20 s (576 k-points) on 4 vCPUs (AMD EPYC), summing to 65 s.", "r²SCAN relaxation (8 atoms, 294 k-points, 8 steps): 17 s on 4 vCPUs (AMD EPYC).", "r²SCAN relaxation (8 atoms, 576 k-points, 5 steps): 6 s on 16 vCPUs (AMD EPYC).", "r²SCAN single point with band energies (8 atoms, 294 k-points, bands at 158 k-points): 13 s on 4 vCPUs (AMD EPYC).", "r²SCAN single point with density of states (8 atoms, 128 k-points, 1,024-point k-mesh for the density of states): 12 s on 4 vCPUs (AMD EPYC).", "r²SCAN+SOC single point with density of states (8 atoms, 128 k-points, 1,024-point k-mesh for the density of states): 23 s on 16 vCPUs (Intel Xeon).", "Together these used 16 vCPU-minutes."]}}